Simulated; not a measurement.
{"series": "Ions by the loss of OEt from M(OH)(OEt)2, in the gas", "what_changes": "the central atom, M", "about": "These values are gathered from the members' own records, and the series may have further members that aren't given here. A pair of members is compared in the methods that have both. The methods disagree on it if two put it in opposite orders, each by more than any stated margin, and it's otherwise too close to tell if one is within that margin. Signs are counted likewise. A percentage is null where the mean size is within the margin. Agreement between methods doesn't show that they're right.", "quantities": [{"quantity": "the threshold at 0 K of dissociative attachment, with the electron on what is lost, in eV", "methods_and_checks": ["A threshold is the least energy that an electron has to bring for the parts at rest, with no barrier or resonance calculated, and a negative one means that the step gives out energy. Single points in PySCF, in a triple-zeta basis with diffuse functions (quadruple zeta for CCSD(T)), on ωB97X-D3(BJ) structures, with a shared spin–orbit shift and, unless the value is vertical, zero-point energy. A member may never have been made. Each ion has the lowest form that any start reached. Other isomers weren't searched for, and may lie lower. Thresholds of attachment aren't checked against measurements."], "members": [{"member": "e⁻ + Sc(OH)(OEt)2 → Sc(OH)(OEt) + OEt⁻", "ωB97M-V": 3.28, "PBE0-D3(BJ)": 3.19, "r²SCAN-D4": 3.18, "B2GP-PLYP-D3(BJ)": 3.33, "CCSD(T)": 3.4}, {"member": "e⁻ + Y(OH)(OEt)2 → Y(OH)(OEt) + OEt⁻", "ωB97M-V": 3.2, "PBE0-D3(BJ)": 3.01, "r²SCAN-D4": 2.99, "B2GP-PLYP-D3(BJ)": 3.13, "CCSD(T)": 3.18}, {"member": "e⁻ + La(OH)(OEt)2 → La(OH)(OEt) + OEt⁻", "ωB97M-V": 3.1, "PBE0-D3(BJ)": 2.92, "r²SCAN-D4": 2.86, "B2GP-PLYP-D3(BJ)": 3.0, "CCSD(T)": 3.02}, {"member": "e⁻ + Si(OH)(OEt)2 → Si(OH)(OEt) + OEt⁻", "ωB97M-V": 1.04, "PBE0-D3(BJ)": 1.3, "r²SCAN-D4": 1.38, "B2GP-PLYP-D3(BJ)": 1.24, "CCSD(T)": 1.18}], "agreement": {"margin": 0.05, "all methods": {"on_each_member's_sign": {"agree": 4, "disagree": 0}, "on_each_pair's_order": {"agree": 6, "disagree": 0}}, "PBE0-D3(BJ) against ωB97M-V": {"on_each_member's_sign": {"agree": 4, "disagree": 0}, "on_each_pair's_order": {"agree": 6, "disagree": 0}, "mean_difference": -0.05, "mean_absolute_difference_as_percent_of_the_mean_size": 6.8, "mean_absolute_difference_in_changes_between_members_as_percent_of_their_mean_size": 21.1}, "r²SCAN-D4 against ωB97M-V": {"on_each_member's_sign": {"agree": 4, "disagree": 0}, "on_each_pair's_order": {"agree": 6, "disagree": 0}, "mean_difference": -0.0525, "mean_absolute_difference_as_percent_of_the_mean_size": 8.4, "mean_absolute_difference_in_changes_between_members_as_percent_of_their_mean_size": 27.1}, "B2GP-PLYP-D3(BJ) against ωB97M-V": {"on_each_member's_sign": {"agree": 4, "disagree": 0}, "on_each_pair's_order": {"agree": 6, "disagree": 0}, "mean_difference": 0.02, "mean_absolute_difference_as_percent_of_the_mean_size": 4.0, "mean_absolute_difference_in_changes_between_members_as_percent_of_their_mean_size": 15.0}, "CCSD(T) against ωB97M-V": {"on_each_member's_sign": {"agree": 4, "disagree": 0}, "on_each_pair's_order": {"agree": 6, "disagree": 0}, "mean_difference": 0.04, "mean_absolute_difference_as_percent_of_the_mean_size": 3.4, "mean_absolute_difference_in_changes_between_members_as_percent_of_their_mean_size": 11.7}}}, {"quantity": "the threshold at 0 K of dissociative ionisation, in eV", "methods_and_checks": ["A threshold is the least energy that an electron has to bring for the parts at rest, with no barrier or resonance calculated, and a negative one means that the step gives out energy. Single points in PySCF, in a triple-zeta basis with diffuse functions (quadruple zeta for CCSD(T)), on ωB97X-D3(BJ) structures, with a shared spin–orbit shift and, unless the value is vertical, zero-point energy. A member may never have been made. Each ion has the lowest form that any start reached. Other isomers weren't searched for, and may lie lower. The check that follows covers only the members that are marked as within it. On 16 measured thresholds of dissociative ionisation (of halomethanes, three hydrides and three carbonyls), ωB97M-V is off by a mean of 0.25 eV (2.1%), which passes the limit of 3% that was set beforehand, as do its trends."], "members": [{"member": "e⁻ + Sc(OH)(OEt)2 → Sc(OH)(OEt)⁺ + OEt + 2 e⁻", "note": "OEt keeps 1 imaginary mode, of up to 64i cm⁻¹, which pushing the atoms that way didn't remove.", "ωB97M-V": 10.58, "PBE0-D3(BJ)": 10.43, "r²SCAN-D4": 10.35, "B2GP-PLYP-D3(BJ)": 10.74, "CCSD(T)": 10.89}, {"member": "e⁻ + Y(OH)(OEt)2 → Y(OH)(OEt)⁺ + OEt + 2 e⁻", "note": "OEt keeps 1 imaginary mode, of up to 64i cm⁻¹, which pushing the atoms that way didn't remove.", "ωB97M-V": 10.19, "PBE0-D3(BJ)": 9.98, "r²SCAN-D4": 9.94, "B2GP-PLYP-D3(BJ)": 10.26, "CCSD(T)": 10.39}, {"member": "e⁻ + La(OH)(OEt)2 → La(OH)(OEt)⁺ + OEt + 2 e⁻", "note": "OEt keeps 1 imaginary mode, of up to 64i cm⁻¹, which pushing the atoms that way didn't remove.", "ωB97M-V": 9.41, "PBE0-D3(BJ)": 9.24, "r²SCAN-D4": 9.19, "B2GP-PLYP-D3(BJ)": 9.48, "CCSD(T)": 9.53}, {"member": "e⁻ + Si(OH)(OEt)2 → Si(OH)(OEt)⁺ + OEt + 2 e⁻", "note": "OEt keeps 1 imaginary mode, of up to 64i cm⁻¹, which pushing the atoms that way didn't remove.", "ωB97M-V": 11.28, "PBE0-D3(BJ)": 11.26, "r²SCAN-D4": 11.23, "B2GP-PLYP-D3(BJ)": 11.4, "CCSD(T)": 11.56}], "agreement": {"margin": 0.05, "all methods": {"on_each_member's_sign": {"agree": 4, "disagree": 0}, "on_each_pair's_order": {"agree": 6, "disagree": 0}}, "PBE0-D3(BJ) against ωB97M-V": {"on_each_member's_sign": {"agree": 4, "disagree": 0}, "on_each_pair's_order": {"agree": 6, "disagree": 0}, "mean_difference": -0.137, "mean_absolute_difference_as_percent_of_the_mean_size": 1.3, "mean_absolute_difference_in_changes_between_members_as_percent_of_their_mean_size": 9.8}, "r²SCAN-D4 against ωB97M-V": {"on_each_member's_sign": {"agree": 4, "disagree": 0}, "on_each_pair's_order": {"agree": 6, "disagree": 0}, "mean_difference": -0.188, "mean_absolute_difference_as_percent_of_the_mean_size": 1.8, "mean_absolute_difference_in_changes_between_members_as_percent_of_their_mean_size": 10.2}, "B2GP-PLYP-D3(BJ) against ωB97M-V": {"on_each_member's_sign": {"agree": 4, "disagree": 0}, "on_each_pair's_order": {"agree": 6, "disagree": 0}, "mean_difference": 0.105, "mean_absolute_difference_as_percent_of_the_mean_size": 1.0, "mean_absolute_difference_in_changes_between_members_as_percent_of_their_mean_size": 5.3}, "CCSD(T) against ωB97M-V": {"on_each_member's_sign": {"agree": 4, "disagree": 0}, "on_each_pair's_order": {"agree": 6, "disagree": 0}, "mean_difference": 0.228, "mean_absolute_difference_as_percent_of_the_mean_size": 2.2, "mean_absolute_difference_in_changes_between_members_as_percent_of_their_mean_size": 10.8}}}, {"quantity": "the threshold at 0 K of dissociative attachment, with the electron on what remains, in eV", "methods_and_checks": ["A threshold is the least energy that an electron has to bring for the parts at rest, with no barrier or resonance calculated, and a negative one means that the step gives out energy. Single points in PySCF, in a triple-zeta basis with diffuse functions (quadruple zeta for CCSD(T)), on ωB97X-D3(BJ) structures, with a shared spin–orbit shift and, unless the value is vertical, zero-point energy. A member may never have been made. Each ion has the lowest form that any start reached. Other isomers weren't searched for, and may lie lower. Thresholds of attachment aren't checked against measurements."], "members": [{"member": "e⁻ + Sc(OH)(OEt)2 → Sc(OH)(OEt)⁻ + OEt", "note": "OEt keeps 1 imaginary mode, of up to 64i cm⁻¹, which pushing the atoms that way didn't remove.", "ωB97M-V": 4.18, "PBE0-D3(BJ)": 4.1, "r²SCAN-D4": 4.2, "B2GP-PLYP-D3(BJ)": 4.31, "CCSD(T)": 4.24}, {"member": "e⁻ + Y(OH)(OEt)2 → Y(OH)(OEt)⁻ + OEt", "note": "OEt keeps 1 imaginary mode, of up to 64i cm⁻¹, which pushing the atoms that way didn't remove.", "ωB97M-V": 3.97, "PBE0-D3(BJ)": 3.8, "r²SCAN-D4": 3.88, "B2GP-PLYP-D3(BJ)": 3.99, "CCSD(T)": 3.9}, {"member": "e⁻ + La(OH)(OEt)2 → La(OH)(OEt)⁻ + OEt", "note": "OEt keeps 1 imaginary mode, of up to 64i cm⁻¹, which pushing the atoms that way didn't remove.", "ωB97M-V": 4.05, "PBE0-D3(BJ)": 3.86, "r²SCAN-D4": 3.95, "B2GP-PLYP-D3(BJ)": 4.03, "CCSD(T)": 3.91}], "agreement": {"margin": 0.05, "all methods": {"on_each_member's_sign": {"agree": 3, "disagree": 0}, "on_each_pair's_order": {"agree": 2, "disagree": 0, "too_close_to_tell": 1}}, "PBE0-D3(BJ) against ωB97M-V": {"on_each_member's_sign": {"agree": 3, "disagree": 0}, "on_each_pair's_order": {"agree": 3, "disagree": 0}, "mean_difference": -0.147, "mean_absolute_difference_as_percent_of_the_mean_size": 3.6, "mean_absolute_difference_in_changes_between_members_as_percent_of_their_mean_size": 52.4}, "r²SCAN-D4 against ωB97M-V": {"on_each_member's_sign": {"agree": 3, "disagree": 0}, "on_each_pair's_order": {"agree": 3, "disagree": 0}, "mean_difference": -0.0567, "mean_absolute_difference_as_percent_of_the_mean_size": 1.7, "mean_absolute_difference_in_changes_between_members_as_percent_of_their_mean_size": 57.1}, "B2GP-PLYP-D3(BJ) against ωB97M-V": {"on_each_member's_sign": {"agree": 3, "disagree": 0}, "on_each_pair's_order": {"agree": 2, "disagree": 0, "too_close_to_tell": 1}, "mean_difference": 0.0433, "mean_absolute_difference_as_percent_of_the_mean_size": 1.4, "mean_absolute_difference_in_changes_between_members_as_percent_of_their_mean_size": 71.4}, "CCSD(T) against ωB97M-V": {"on_each_member's_sign": {"agree": 3, "disagree": 0}, "on_each_pair's_order": {"agree": 2, "disagree": 0, "too_close_to_tell": 1}, "mean_difference": -0.05, "mean_absolute_difference_as_percent_of_the_mean_size": 2.2, "mean_absolute_difference_in_changes_between_members_as_percent_of_their_mean_size": 95.2}}}]}